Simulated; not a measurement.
{"formula": "LaCo4Sb12", "space_group": "Im-3", "property": "magnetic ground state among collinear orders", "method": {"name": "r²SCAN", "program": "dft", "known_error": "On metals of V to Ni other than oxides and halides in our tests, it told rightly whether a magnet has a net moment or is an antiferromagnet in 82 of 96, made strong magnets' net moments 14% too large on average, and gave moments to 13 of 22 that have no magnetic order. Its competing phases and elements may have used any of our builds. Put on one zero, their energies agreed within 0.13 meV per atom in nine of ten, but about one magnetic run in fifty ended in another state."}, "notes": ["The moments are spins alone, and a site's is that within a sphere whose radius is about 0.4 of its atom's shortest bond.", "The values with spin–orbit coupling rest on a further run, with no atom moved and the spins started along c. All the others leave it out.", "The polarisation is averaged over about 0.1 eV.", "r²SCAN puts the magnetic metals Cr, Fe and Co too low in energy beside many of their compounds, so one that has been made can seem unstable, most of all where that element is among its competing phases.", "In our tests r²SCAN made most magnetic metals' net moments too large, a few by over half. A weak moment can be several times too large, and even a large one may not be real."], "caution": "Some of these results are doubtful; see the notes after them.", "values": {"magnetic_order": "ferromagnetic", "kind_of_order_is_decided_in_this_method": true, "net_moment_μB_per_formula_unit": 2.99, "magnetisation_T": 0.09, "site_moments_μB": {"La": 0.19, "Co": 0.74}, "spin_polarisation_at_fermi_level_percent": 96, "whole_band_gap_of_the_insulating_spin_eV": 0.88, "with_spin_orbit": {"sizes_of_spin_moments_μB": {"La": 0.19, "Co": 0.72}, "net_spin_moment_μB_per_formula_unit": 2.94}, "without_it_on_the_same_k_points": {"sizes_of_spin_moments_μB": {"La": 0.2, "Co": 0.73}, "net_spin_moment_μB_per_formula_unit": 2.97}, "list_of_orders": [{"order": "parallel spins", "energy_meV_per_magnetic_atom": 0}, {"order": "spins opposed in 1/6 of the Co–Co pairs at 4.59 Å and 1/3 at 6.49 Å (0.6 μB on Co)", "energy_meV_per_magnetic_atom": 31}, {"order": "spins opposed in 1/3 of the Co–Co pairs at 4.59 Å and 2/3 at 6.49 Å (0.5 μB on Co)", "energy_meV_per_magnetic_atom": 42}, {"order": "no moments", "energy_meV_per_magnetic_atom": 47}]}, "structure": {"cell": {"a": 9.181}, "sites": [["La", "2a", 0, 0, 0], ["Co", "8c", 0.25, 0.25, 0.25], ["Sb", "24g", 0, 0.1608, 0.3362]], "relaxed_in": "r²SCAN", "starting_structure": "a calculated one from the Alexandria database"}, "ground_state": {"method": "r²SCAN", "program": "dft", "energy_above_hull_meV_per_atom": 77}, "notes_on_the_results": {"notes": ["By their coarse meshes of k-points, the list's energies can be several meV off.", "This is the lowest state found from seven collinear starts. The list's distances and energies, per Co, are from rougher runs with fewer k-points, on the structure relaxed from parallel spins. With the two compared states relaxed and with the full k-points, the best other state of short period (spins opposed in 1/3 of the pairs at 4.59 Å and 2/3 at 6.49 Å) lies 42 meV per Co higher. An order that turns over less often, as with two layers up and two down, or unevenly, as with one spin in four, lies closer to parallel spins, at +31 meV per Co in the rougher runs, but isn't counted as the best other state. The list leaves out further states, from +47 up.", "It is a half-metal, with its gap in the minority spin."]}}